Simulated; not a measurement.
{"material": "amorphous In₇₀Sn₃₀ oxide", "nominal_atomic_percent": {"In": 26.42, "O": 62.26, "Sn": 11.32}, "how_its_cells_were_made": "The learned potential PET-MAD-S 1.6 cooled 6 melts of about 98 atoms (starting temperature 3500 to 3900 K) at 85 to 260 K/ps, with its pressure corrected to DFT's, to 45% of their starting temperature, and then to 300 K in a few ps. VASP, in r²SCAN+rVV10 without spin, then relaxed each glass's atoms and volume at 0 K. Springs kept the hot anions from pairing. So fast a quench leaves more disorder than a real glass has, and the composition may really crystallise or unmix.", "cell": "Number 1 of 6. One cell's values scatter about the glass's.", "atoms_in_the_cell": {"In": 26, "O": 61, "Sn": 11}, "structure": {"method": "A learned potential's quench, last relaxed in r²SCAN+rVV10 by our DFT code.", "cubic_cell_side_angstrom": 10.984, "positions_angstrom": {"In": [[2.85, 7.39, 0.98], [0.27, 9.8, 0.04], [9.99, 2.94, 5.29], [1.48, 0.73, 4.94], [3.43, 2.77, 4.1], [1.22, 6.91, 9.19], [2.95, 4.01, 9.88], [0.14, 4.4, 0.32], [5.15, 0.99, 10.7], [8.96, 6.55, 10.28], [9.39, 10.83, 2.5], [8.59, 4.37, 2.36], [6.13, 4.05, 10.47], [1.69, 1.72, 1.19], [6.58, 9.12, 4.57], [0.91, 4.95, 3.53], [0.51, 1.78, 8.43], [8.88, 7.58, 2.34], [5.98, 8.11, 9.93], [10.0, 6.74, 5.57], [1.69, 4.37, 6.52], [6.73, 3.31, 5.55], [0.85, 8.85, 3.42], [6.29, 0.03, 7.77], [3.87, 10.19, 2.17], [3.64, 9.15, 6.0]], "O": [[6.93, 1.96, 10.08], [2.51, 5.65, 8.13], [6.97, 8.66, 2.65], [10.03, 8.05, 4.06], [4.36, 6.3, 2.25], [1.11, 2.94, 4.82], [9.29, 10.59, 10.12], [10.82, 0.71, 1.01], [8.15, 10.61, 4.34], [10.26, 8.86, 6.83], [4.15, 0.72, 8.61], [1.27, 2.79, 10.38], [8.43, 3.2, 6.63], [10.2, 9.07, 1.7], [3.33, 1.26, 5.71], [9.1, 5.91, 7.19], [1.77, 6.94, 2.93], [5.51, 7.07, 8.11], [1.09, 3.62, 1.98], [3.18, 0.17, 0.14], [10.57, 5.34, 9.44], [7.67, 7.72, 0.4], [3.14, 8.88, 7.97], [5.48, 2.64, 4.03], [3.8, 3.96, 6.15], [8.32, 10.64, 7.33], [6.75, 3.63, 1.51], [2.0, 8.54, 10.33], [2.01, 5.74, 10.86], [4.3, 8.73, 3.86], [7.79, 7.76, 5.61], [10.46, 8.1, 9.68], [9.62, 2.32, 9.11], [4.32, 2.95, 0.06], [5.57, 9.84, 6.2], [2.63, 1.1, 2.98], [10.74, 0.98, 6.35], [0.99, 10.86, 9.16], [0.97, 6.02, 5.48], [7.88, 7.95, 8.72], [2.28, 2.81, 8.01], [10.79, 10.8, 4.01], [3.9, 6.96, 5.86], [7.78, 4.97, 9.34], [4.74, 4.05, 8.64], [2.01, 9.34, 1.8], [1.86, 9.64, 5.1], [7.44, 6.06, 2.78], [5.61, 6.12, 10.84], [7.97, 0.85, 1.5], [5.93, 10.15, 9.63], [9.86, 4.81, 4.11], [9.84, 5.94, 1.23], [4.7, 8.53, 0.77], [9.38, 3.25, 0.72], [10.9, 3.61, 7.21], [6.23, 5.21, 6.32], [5.96, 1.9, 6.92], [8.16, 2.67, 3.85], [2.98, 4.75, 3.89], [5.34, 0.63, 1.85]], "Sn": [[2.88, 10.21, 9.34], [9.25, 4.13, 8.23], [6.64, 1.97, 2.56], [9.59, 10.39, 5.7], [3.52, 6.67, 3.97], [7.27, 6.73, 7.18], [6.08, 7.07, 1.64], [9.3, 9.37, 8.56], [8.83, 1.54, 10.77], [4.06, 2.27, 7.32], [4.44, 5.58, 7.29]]}}, "density": {"method": "The volume that VASP's r²SCAN+rVV10 gave after the learned potential's quench.", "known_error": "It was 4% from the measured density (root mean square) in 45 oxide glasses and dense films.", "g_per_cm3": 6.6}, "thermal_conductivity": {"method": "Calculated by the harmonic theory of Allen and Feldman, in r²SCAN+rVV10 without spin, by our plane-wave PAW DFT code. That relaxed the cell's atoms again at its volume, to 0.003 eV/Å, and found its force constants by perturbation theory, at 500 eV and Γ. They were interpolated to 4×4×4 wavevectors, with the long-ranged forces of the Born charges. A mode's diffusivity sums its couplings to the others by the heat flux, and we gave that sum's delta function a Gaussian's standard deviation of 1 meV, which is four spacings of the lower half of the modes. The modes have Bose–Einstein statistics, and the structure is frozen at every temperature. Anharmonicity, the long free paths of sound waves, any electrons' heat and a film's interfaces are left out.", "known_error": "It usually reads low, and it failed its check on films. For about 55 bulk oxide glasses at room temperature, it gave a median 0.8 of the measured value, and 0.65 to 1.1 for eight in ten. About a quarter of those were measured as diffusivities, which we multiplied by our own heat capacities. For 19 oxide and nitride films the median was 0.8 too, but that range was 0.5 to 1.6, and it predicted the changes between one laboratory's films no better than assuming none. In–Zn and In–Ga–Zn oxides read 0.45 to 0.75, and no oxide of Hf or Zr could be checked. Other temperatures are nearly unchecked, and the cold values can be much lower still, as Si₃N₄'s was at 100 K.", "at_300_k_w_per_m_k": 0.746, "along_x_y_and_z_at_300_k_w_per_m_k": [0.792, 0.7, 0.745], "by_temperature_w_per_m_k": {"100 K": 0.42, "150 K": 0.553, "200 K": 0.643, "250 K": 0.704, "300 K": 0.746, "400 K": 0.796, "500 K": 0.823, "600 K": 0.839}}, "dielectric_response": {"method": "Perturbation theory in r²SCAN+rVV10 by our DFT code, on a shifted 2×2×2 mesh, with the ions' part from the harmonic modes at Γ. One soft mode can dominate that part in a cell.", "known_error": "These weren't themselves checked against measurements. In 356 oxide cells both constants were a median 2% above those of a method in VASP, whose static constant erred by about 25% against measured oxides. That one was 1.6 to 1.8 times too high for five of nine films with much La or Zr, and only 0.4 to 0.6 of the four highest measured constants, those of Nb₂O₅, SrTa₂O₆, LaLuO₃ and a bismuth borate.", "electronic_dielectric_constant": 4.34, "static_dielectric_constant": 15.0, "mean_born_charges_e": {"In": 3.28, "O": -2.11, "Sn": 3.96}}, "notes_on_the_results": {"remarks": ["5 of the 6 melts showed Bragg peaks at first, and ended amorphous only when cooled again, faster."]}, "run_times": ["r²SCAN+rVV10 relaxation, perturbation theory with a field and Allen–Feldman sums in our DFT code (98 atoms): 672 s on 16 vCPUs (AMD EPYC)."]}